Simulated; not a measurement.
{"formula": "La5AgZn2", "space_group": "Ibam", "property": "electric field gradients and quadrupole couplings", "method": {"name": "r²SCAN", "program": "dft", "known_error": "These runs use the DFT code's usual PAW data, as the ground state did."}, "notes": ["The gradients are for atoms at rest. Vzz is the tensor's principal value of largest size. A coupling is the size of eQVzz/h, for the isotope's tabulated quadrupole moment Q (Stone, IAEA, INDC(NDS)-0833, 2021). A site's number counts its element's sites in the structure's order.", "The gradients are those of the magnetic state, whose order, uneven filling of the orbitals or slight distortion can give a site a gradient or an asymmetry that the structure's symmetry forbids. Where it makes a site's atoms differ, the largest is given. An NQR line leaves out the hyperfine field of that order, which would split it."], "caution": "Some of these results are doubtful; see the notes after them.", "structure": {"cell": {"a": 7.327, "b": 8.042, "c": 16.373}, "sites": [["La", "4c", 0, 0, 0], ["La", "16k", 0.1729, 0.3311, 0.1491], ["Ag", "4a", 0, 0, 0.25], ["Zn", "8j", 0.1056, 0.6237, 0]], "relaxed_in": "r²SCAN", "starting_structure": "a calculated one from the Alexandria database"}, "values": {"sites": {"La1": {"Vzz_1e21_V_per_m2": 10.6, "asymmetry": 0.9, "Vzz_axis": "along c", "isotope": "139La", "quadrupole_coupling_size_MHz": 53.0, "highest_NQR_line_MHz": 10.4}, "La2": {"Vzz_1e21_V_per_m2": 4.68, "asymmetry": 0.65, "Vzz_axis": "at 49° to its shortest bond (to Zn)", "isotope": "139La", "quadrupole_coupling_size_MHz": 23.3, "highest_NQR_line_MHz": 4.78}, "Ag": {"Vzz_1e21_V_per_m2": 8.09, "asymmetry": 0.12}, "Zn": {"Vzz_1e21_V_per_m2": 4.02, "asymmetry": 0.47, "isotope": "67Zn", "quadrupole_coupling_size_MHz": 11.9, "highest_NQR_line_MHz": 3.42}}}, "ground_state": {"method": "r²SCAN", "program": "dft", "energy_above_hull_meV_per_atom": 43, "magnetic_order": "antiferromagnetic", "kind_of_order_is_decided_in_this_method": false}, "notes_on_the_results": {"notes": ["At Ag and Zn, a coarser mesh of k-points may change the gradient by up to a quarter, or by 0.04 × 10²¹ V/m² where it is small.", "Where the asymmetry is near 1, Vzz's sign and axis say little.", "The remaining notes are on the crystal's structure and ground state.", "The crystal's relaxation began in space group I4/mcm with 16 atoms in the primitive cell, and didn't keep that symmetry.", "Started from a learned potential's guess instead, DFT relaxes the crystal into another form, with space group I4/mcm and 28.84 Å³ per atom, which is 36 meV per atom lower, and which the energy above the hull doesn't count.", "DFT often gives a metal weak moments that the real one lacks, so this one's may not be real."]}, "run_times": {"this_property": ["r²SCAN single point with electric field gradients (32 atoms, 120 k-points, spin-polarised): 14 min on 16 vCPUs (Intel Xeon).", "r²SCAN single point with electric field gradients on a coarser k-mesh as a check (32 atoms, 60 k-points, spin-polarised): 3.1 min on 16 vCPUs (Intel Xeon).", "Together these used 4.5 vCPU-hours."]}}